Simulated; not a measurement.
{"formula": "ScMn6Sn4Ge2", "space_group": "Amm2", "property": "electric field gradients and quadrupole couplings", "method": {"name": "r²SCAN", "program": "dft", "known_error": "In our tests on 74 crystals, none a known magnet or with a U, 83 quadrupole couplings lay typically 10% from the measured ones, but small ones can be far off, and in four salts with nearly degenerate d orbitals Fe's Mössbauer splittings were mostly 1.6 to 3 times too large."}, "notes": ["The gradients are for atoms at rest. Vzz is the tensor's principal value of largest size. A coupling is the size of eQVzz/h, for the isotope's tabulated quadrupole moment Q (Stone, IAEA, INDC(NDS)-0833, 2021). A site's number counts its element's sites in the structure's order.", "Spin–orbit coupling is left out, which can move the gradients at and beside Sn. In our tests it moved some heavy elements' by next to nothing, and Bi's in Bi₂Se₃ by over half.", "The gradients are those of the magnetic state, whose order, uneven filling of the orbitals or slight distortion can give a site a gradient or an asymmetry that the structure's symmetry forbids. Where it makes a site's atoms differ, the largest is given. An NQR line leaves out the hyperfine field of that order, which would split it.", "The remaining notes are on the crystal's structure and ground state.", "r²SCAN puts grey tin, the reference for Sn, about 0.1 eV per atom too far below white tin, the metal (against the real difference in Mehl et al., arXiv:2010.07168). So a metal's formation energy can be about 0.1 eV too high for each Sn atom, as our fit to measured intermetallics also finds, with a wide scatter. That changes its energy above the hull only where elemental Sn is a competing phase.", "r²SCAN can give a metal moments that are too large, or that the real one lacks, and can choose the wrong order.", "r²SCAN's large moments on Mn made several metals' volumes over 5% too large in our tests."], "caution": "Some of these results are doubtful; see the notes after them.", "values": {"sites": {"Sc": {"Vzz_1e21_V_per_m2": -1.15, "asymmetry": 0.26, "Vzz_axis": "along a (towards a neighbouring Sn)", "isotope": "45Sc", "quadrupole_coupling_size_MHz": 6.11, "highest_NQR_line_MHz": 1.3}, "Mn1": {"Vzz_1e21_V_per_m2": 3.19, "asymmetry": 0.82, "isotope": "55Mn", "quadrupole_coupling_size_MHz": 25.5, "highest_NQR_line_MHz": 6.94}, "Mn2": {"Vzz_1e21_V_per_m2": -4.09, "asymmetry": 0.73, "isotope": "55Mn", "quadrupole_coupling_size_MHz": 32.7, "highest_NQR_line_MHz": 9.03}, "Sn1": {"Vzz_1e21_V_per_m2": -15.1, "asymmetry": 0.23}, "Sn2": {"Vzz_1e21_V_per_m2": -14.2, "asymmetry": 0.52}, "Sn3": {"Vzz_1e21_V_per_m2": 4.79, "asymmetry": 0.92}, "Ge1": {"Vzz_1e21_V_per_m2": -13.6, "asymmetry": 0.25, "isotope": "73Ge", "quadrupole_coupling_size_MHz": 64.5, "highest_NQR_line_MHz": 10.7}, "Ge2": {"Vzz_1e21_V_per_m2": -13.2, "asymmetry": 0.24, "isotope": "73Ge", "quadrupole_coupling_size_MHz": 62.7, "highest_NQR_line_MHz": 10.4}}}, "structure": {"cell": {"a": 8.605, "b": 5.565, "c": 9.595}, "sites": [["Sc", "2a", 0, 0, 0], ["Mn", "4c", 0.2688, 0, 0.4981], ["Mn", "8f", 0.2619, 0.2489, 0.2482], ["Sn", "2a", 0, 0, 0.3329], ["Sn", "2a", 0, 0, 0.662], ["Sn", "4c", 0.3363, 0, 0.0015], ["Ge", "2b", 0.5, 0, 0.3212], ["Ge", "2b", 0.5, 0, 0.6698]], "relaxed_in": "r²SCAN", "starting_structure": "a calculated one from the Open Quantum Materials Database"}, "ground_state": {"method": "r²SCAN", "program": "dft", "energy_above_hull_meV_per_atom": 58, "magnetic_order": "antiferromagnetic"}, "notes_on_the_results": {"notes": ["At Mn1, Mn2, Sn1, Sn2, Sn3, Ge1 and Ge2, a coarser mesh of k-points may change the gradient by up to a quarter, or by 0.04 × 10²¹ V/m² where it is small.", "Where the asymmetry is near 1, Vzz's sign and axis say little.", "The remaining notes are on the crystal's structure and ground state.", "The crystal's structure is within 0.1 Å of space group Cmmm.", "The crystal's relaxation began in space group P6/mmm with 13 atoms in the primitive cell, and didn't keep that symmetry.", "Another structure of this formula, one from the Materials Project in space group P6/mmm, lies 45 meV per atom below the crystal.", "Against the structure on which the magnetic orders were first compared, the lowest one's relaxation strains the crystal by up to 1.2% and shifts atoms by up to 0.10 Å."]}, "run_times": {"this_property": ["r²SCAN single point with electric field gradients, 2 runs (26 atoms, spin-polarised): 2.6 min (120 k-points) and 5.7 min (224 k-points) on 16 vCPUs (Intel Xeon)."]}}